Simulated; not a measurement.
{"formula": "SrCo2Si", "space_group": "R-3m", "property": "magnetocrystalline anisotropy and orbital moments", "method": {"name": "r²SCAN with spin–orbit coupling, in the projected form, by second variation, summed by tetrahedra", "program": "dft", "known_error": "On 20 ferromagnetic metals in our tests, given their measured structures and orders, it had the measured easy direction for 16 and the anisotropy constant within a factor of two for 10, but another order can reverse its sign. r²SCAN has no unique form for spins that can tilt. On 60 random magnets with small cells, in the DFT code but with smearing, older PAW data and coarser k-meshes, the spin–orbit part in its multicollinear form, which we trust less, differed from the projected form's by a median of 21%, and had the other sign for 6. In the projected form, second variation came within 10% of self-consistent runs for 56 of the 58 of those that had both."}, "notes": ["The anisotropy is for 0 K, and includes the dipolar energy. We haven't tested the orbital moments against measurements.", "The remaining notes are on the crystal's structure and ground state.", "r²SCAN puts the magnetic metals Cr, Fe and Co too low in energy beside many of their compounds, so one that has been made can seem unstable, most of all where that element is among its competing phases.", "r²SCAN can give a metal moments that are too large, or that the real one lacks, and can choose the wrong order."], "caution": "The crystal's structure or ground state is in some doubt; see the notes after the results.", "structure": {"cell": {"a": 4.067, "c": 16.238}, "sites": [["Sr", "3a", 0, 0, 0], ["Co", "6c", 0, 0, 0.1784], ["Si", "3b", 0, 0, 0.5]], "relaxed_in": "r²SCAN", "starting_structure": "a calculated one from the Alexandria database"}, "values": {"anisotropy_constant_MJ_per_m3": -0.88, "anisotropy_energy_meV_per_magnetic_atom": -0.21, "easy_plane_at_right_angles_to": "c", "direction_is_clear_of_the_k_point_error": true, "orbital_moments_μB": {"spins along c": {"Co": 0.055, "Si": 0.003}, "spins along a": {"Co": 0.067, "Si": 0.0}}}, "ground_state": {"method": "r²SCAN", "program": "dft", "energy_above_hull_meV_per_atom": 32, "magnetic_order": "antiferromagnetic", "kind_of_order_is_decided_in_this_method": false}, "notes_on_the_results": {"notes": ["In the calculated order, spins are parallel out to 4.71 Å, and opposed in all of the Co–Co pairs at 5.55 Å and in all at 5.80 Å. The real crystal's pattern can be another.", "Spin–orbit coupling is added to the collinear state by second variation. In r²SCAN the spin moments within atomic spheres are Co ±1.68 μB.", "The spins lie in the plane at right angles to c. Along c they cost 0.213 meV per magnetic atom more, so K = −0.88 MJ/m³, to within about 0.01 from the k-points and how they are summed.", "In meV per magnetic atom, the energy along a less that along c is made of −0.166 from spin–orbit coupling in second variation with smearing, +0.003 from removing the smearing and −0.050 from the dipolar fields between the atoms (without a sample's shape). Half the change in each element's spin–orbit energy is Sr −0.035, Co −0.132, Si +0.007. That splits what two elements cause together equally between them, and would add up to the first part if second order were exact.", "Orbital moments are means over a site's atoms, projected on orthogonalised (Löwdin) atomic orbitals, in second variation, and positive where parallel to the atom's spin.", "The dipolar part is summed over the spin density of the run without spin–orbit coupling. It leaves out each atom's field on itself, taking an atom to be all the points that lie nearest to it. With touching spheres as the atoms, it would be −0.053 meV per magnetic atom, in place of −0.050.", "In its projected form, r²SCAN sees the spin density only along the direction that is being tested, so a tilt of the spins away from that direction has no exchange field.", "The finest k-mesh has 3,136 points. The directions' energies are summed on it by tetrahedra, which have no smearing but converge more slowly with the k-mesh. The density, the spin and orbital moments and the elements' shares have a Gaussian smearing of 0.1 eV. The PAW data and the cutoff, of 561 eV, are the defaults of the DFT code.", "The remaining notes are on the crystal's structure and ground state.", "The magnetic order is undecided, since the lowest states are too close to rank with confidence."]}, "run_times": {"this_property": ["r²SCAN single point (8 atoms, 392 k-points, spin-polarised): 16 s on 4 vCPUs (Intel Xeon).", "NumPy and SciPy, dipolar sum over the spin density: 2 s on 4 vCPUs (Intel Xeon).", "r²SCAN single point with force-theorem magnetic anisotropy, continued from the converged state, 2 runs (8 atoms, 392 k-points, spin-polarised): 64 s and 3.2 min (3,136-point k-mesh for the non-self-consistent bands) on 4 vCPUs (Intel Xeon).", "Together these used 18 vCPU-minutes."]}}